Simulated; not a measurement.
{"property": "capture of carriers at a defect's level", "host": "Hf₀.₅Zr₀.₅O₂ in hafnia's polar orthorhombic form, with Hf and Zr in alternate (001) planes", "formula": "HfZrO4", "space_group": "Pc", "defect": "Al on a site of Zr next to C on a site of O", "symbol": "Al_Zr–C_O", "level": "(-2/-3)", "lies_on": "site 3 of O's 4 kinds (2 Hf and 2 Zr at a mean 2.19 Å in the crystal)", "series": ["Capture at the levels of Al_Zr–C_O in Hf₀.₅Zr₀.₅O₂ in hafnia's polar orthorhombic form, with Hf and Zr in alternate (001) planes", "Capture at the (-2/-3) level of Al_Zr in Hf₀.₅Zr₀.₅O₂ in hafnia's polar orthorhombic form, with Hf and Zr in alternate (001) planes, alone and with a neighbouring defect", "Capture at the (-2/-3) level of C_O in Hf₀.₅Zr₀.₅O₂ in hafnia's polar orthorhombic form, with Hf and Zr in alternate (001) planes, alone and with a neighbouring defect"], "method": "Every value is calculated by DFT, and not measured, in our plane-wave PAW DFT code. Each is under its method's name: the screened hybrid HSE06; DD-r²SCAN, which is r²SCAN with a share of 1/ε∞ = 0.205 of unscreened exact exchange; the middle-range hybrid HISS; or plain r²SCAN, whose gap is too narrow. The cell has 144 sites, on r²SCAN's lattice, with one mean-value k-point and smooth cutoffs centred on 510 eV (HSE06 and HISS) and 540 eV (DD-r²SCAN and r²SCAN). Each charge's start came from a search of many sites, shapes and spins in r²SCAN and HSE06, on an earlier build. HSE06 relaxed those starts. To find two states that a downhill path joins, one charge's structure is then given the other charge and relaxed. Each method relaxed both states at those spins, and followed each along the line through the minima, with closed shells kept unpolarised. Lower electronic states were searched for at both minima's structures, and not at the other points. The points take a looser SCF tolerance than the default, which moved a test's energy by under 0.2 meV. Where the carrier leaves its orbital on the defect, the difference of the two curves is extended as a straight line. Levels have Kumagai and Oba's correction (Phys. Rev. B 89, 195205), and count from that method's own band edges. The ions beyond the cell are added, as a second vibration that a point charge displaces, to the relaxation energies, Huang–Rhys factors, light, barriers and cross-sections. Cross-sections follow Alkauskas, Yan and Van de Walle (Phys. Rev. B 90, 075202), on each method's anharmonic curves. All take HSE06's electron–phonon coupling with the bands within 26 meV of the edge, uncorrected for the cell's charge, and a point charge's Sommerfeld factor at HSE06's harmonic mean mass. That analysis is by our own code. There is no spin–orbit coupling, dispersion term, vibrational entropy or narrowing of the gap by vibrations.", "lab_check": {"result": "This kind missed most of the marks that were set before it was compared with measurements. Only its levels passed. The figures are HSE06's, mostly for Si, Ge and GaN, and no gate oxide or silicon nitride was checked.", "levels": "Passed in HSE06 and DD-r²SCAN, and missed in the other two. 55 of 57 were found, and missed by 0.13 eV on average (10% of the gap), and by up to 0.67. DD-r²SCAN's missed by 0.13, HISS's by 0.18 and r²SCAN's by 0.28. Differences within a host missed by 0.14 eV, which is 90% of their mean size, though those over 0.2 eV had the right sign in 93% of pairs. The only three in oxides (Ga₂O₃ and ZnO) were all about 0.4 eV too shallow (34 to 71% of their depth). HSE06's gaps of GaN and AlN are 8% too narrow, and the other hybrids' 5 to 16% too wide. Oxides' gaps may be further off.", "relaxation_energies": "Missed. 20 were too large by 0.17 eV on average (53% of the measured mean), as an offset and not a factor, and the other hybrids' were larger still. In GaN about 0.07 eV of that comes from how the measured ones are defined. Changes within a host were good to 28%, and those over 0.1 eV had the right sign in 96% of pairs. Ten phonon energies were 37% too low, largely as they leave out the ions beyond the cell.", "light": "Missed. All 16 energies were too low, by 0.45 eV on average (17%; DD-r²SCAN's missed by 12% and HISS's by 11%) and by up to 1.3 in ZnO, though changes over 0.2 eV within a host all had the right sign. Ten widths in GaN were within 11% on average, but their order was unreliable.", "cross_sections": "Missed badly. 30 of 44 got a value. The 16 that release under three times their relaxation energy were off by a median factor of 10, and by up to 10⁵. The other 14 were off by a median factor of about 6,000, and by up to 10¹⁰ or more, nearly all too low, as were all 7 at attractive centres.", "barriers": "Missed. The cross-sections' own had a value for only 11, which missed by 0.02 eV on average, or as much as their size. Of the 16 classical barriers on the curves, 8 were under 0.1 eV, and the rest were 0.12 to 2.3 eV. So a high barrier or a small cross-section here doesn't show that the real capture is slow."}, "known_error": "A random sample, of 69 levels of 25 defects, was repeated in HSE06 in a cell about twice as large, at one k-point. In gaps over 2 eV the levels moved by 0.3% of the gap on average, the relaxation energies by 1.5% of their mean and the barriers by 5% of theirs. In narrower gaps those were 1.3%, 7% and 27%, the last mostly in a few cases. Cross-sections typically moved under twofold, but at worst by over 10⁵ (in Ge). By the later, fuller set of those repeats, about one in nine distances between the minima, and one in seven Huang–Rhys factors, moved by 10% or more. Searching 26 crossings in all coordinates changed their barriers by about 20% of their mean, and lowered 5 by over 0.1 eV. In a small cell, VASP's HSE06 repeated 172 sums of the two relaxation energies to 0.3% of their mean in the wider gaps, and to 0.5% in the narrower. In one more it ended in another electronic state, and was 55% higher. A barrier that rests on an extended curve is rough. Searching 61 defects again, with three times the random moves, found a lower state at 7 of their 183 stable charges (4%).", "definitions": "Q is the mass-weighted distance along the straight line from the higher charge's minimum (x = 0) to the lower's (x = 1). A charge's relaxation energy is its energy at the other's structure above its own minimum. Its phonon energy is from the cell's curvature along Q about that minimum, and its Huang–Rhys factor counts the phonons in its relaxation. A barrier on the curves is the least classical energy at which the two states meet, with the carrier at its band's edge. Tunnelling or a crossing off the line can make a real activation energy far lower, and a repulsive centre's field adds to it. Marcus's is (released − λ)²/4λ, for the mean relaxation energy λ, where the two are within twofold. A capture is inverted if it releases more than the final charge's relaxation energy. Light's energies are vertical ones, between the level and that band's edge. They're given where they lie in the gap and both charges keep the carrier on the defect, and don't show that it glows. A width is at half height, for a Gaussian. It takes one vibration along the line for all those in the cell, and so is narrower than they would give wherever soft and stiff ones both take part. A cross-section is for direct capture by many phonons alone, into one final structure, and is the coefficient over √(3kT/m), with the density-of-states mass. It leaves out capture through excited or hydrogen-like states, other vibrations, Auger capture and light, so a real one can be far larger. The carrier is taken to be in its band, though many oxides trap holes by themselves. A host's atom between the sites, with an empty site beside it, has sometimes just swung aside by about 1 Å, with its bonds whole. A small v is a vacancy.", "notes_with_values_in_HSE06_unless_they_name_another_method": ["In this host HSE06 traps a hole with no defect, about 0.35 eV from its band's edge. So a defect binds one only by as much as its level is deeper than that.", "Some of these results are doubtful; see the notes after them."], "band_gap_eV": {"HSE06": 5.62, "DD-r²SCAN": 6.33, "HISS": 6.49, "r²SCAN": 4.47}, "level_above_valence_band_eV": {"HSE06": 3.56, "DD-r²SCAN": 4.03, "HISS": 4.32, "r²SCAN": 2.83}, "distance_between_the_minima_u½Å": {"HSE06": 2.67, "DD-r²SCAN": 2.69, "HISS": 2.66, "r²SCAN": 2.64}, "longest_move_of_an_atom_Å": {"HSE06": 0.11, "DD-r²SCAN": 0.11, "HISS": 0.11, "r²SCAN": 0.11}, "part_of_each_relaxation_energy_from_ions_beyond_the_cell_eV": 0.29, "states": [{"charge": -2, "net_spin_μB": 1, "structure_in_HSE06": "One Al lies 0.47 Å from a 7-fold site of Zr, with 4 O at 1.84 to 2.36 Å and 1 C at 1.99 Å. One C lies 0.30 Å from a 4-fold site of O, with 1 Al at 1.99 Å, 1 Zr at 2.25 Å, 2 Hf at 2.25 to 2.31 Å and 7 O at 2.55 to 2.86 Å. Those two atoms are 1.99 Å apart.", "relaxation_energy_eV": {"HSE06": 1.06, "DD-r²SCAN": 1.08, "HISS": 1.13, "r²SCAN": 0.99}, "phonon_energy_meV": {"HSE06": 30, "DD-r²SCAN": 30, "HISS": 31, "r²SCAN": 29}, "Huang_Rhys_factor": {"HSE06": 29.0, "DD-r²SCAN": 30.0, "HISS": 30.0, "r²SCAN": 28.0}}, {"charge": -3, "net_spin_μB": 0, "structure_in_HSE06": "One Al lies 0.44 Å from a 7-fold site of Zr, with 4 O at 1.84 to 2.23 Å and 1 C at 1.99 Å. One C lies on a 4-fold site of O, with 1 Al at 1.99 Å, 1 Zr at 2.13 Å, 2 Hf at 2.14 to 2.18 Å and 4 O at 2.71 to 2.74 Å. Those two atoms are 1.99 Å apart.", "relaxation_energy_eV": {"HSE06": 1.06, "DD-r²SCAN": 1.08, "HISS": 1.13, "r²SCAN": 0.99}, "phonon_energy_meV": {"HSE06": 31, "DD-r²SCAN": 31, "HISS": 32, "r²SCAN": 30}, "Huang_Rhys_factor": {"HSE06": 28.0, "DD-r²SCAN": 29.0, "HISS": 29.0, "r²SCAN": 27.0}}], "electron_capture": {"reaction": "Al_Zr–C_O(-2) + e⁻ → Al_Zr–C_O(-3)", "centre": "repulsive", "energy_released_eV": {"HSE06": 2.06, "DD-r²SCAN": 2.3, "HISS": 2.17, "r²SCAN": 1.63}, "Marcus's_barrier_eV": {"HSE06": 0.24, "DD-r²SCAN": 0.34, "HISS": 0.24, "r²SCAN": 0.1}, "emitted_light_eV": {"HSE06": 1.0, "DD-r²SCAN": 1.21, "HISS": 1.05, "r²SCAN": 0.64}, "its_width_at_0_K_eV": {"HSE06": 0.5, "DD-r²SCAN": 0.51, "HISS": 0.52, "r²SCAN": 0.49}, "absorbed_light_that_frees_the_carrier_eV": {"HSE06": 3.12, "DD-r²SCAN": 3.38, "HISS": 3.31, "r²SCAN": 2.62}, "direct_multiphonon_cross_section_at_300_K_cm²": {"HSE06": 2e-21, "DD-r²SCAN": 1.7e-22, "HISS": 1.7e-21, "r²SCAN": 5.5e-20}, "its_range_among_the_hybrids_in_decades": 1.1, "in_HSE06": {"coupling_eV_per_u½Å": 0.0099, "coupling_taken_at": "Al_Zr–C_O(-3)", "Sommerfeld_factor_at_300_K": 0.0004, "coefficient_at_300_K_cm³_per_s": 1.8e-14, "cross_section_cm²": {"150 K": 4.7e-23, "450 K": 2e-20}, "its_activation_energy_near_300_K_eV": 0.15}}, "hole_capture": {"reaction": "Al_Zr–C_O(-3) + h⁺ → Al_Zr–C_O(-2)", "centre": "attractive", "energy_released_eV": {"HSE06": 3.56, "DD-r²SCAN": 4.03, "HISS": 4.32, "r²SCAN": 2.83}, "barrier_rests_on_an_extended_curve_in": "DD-r²SCAN and HISS", "barrier_on_the_curves_eV": {"HISS": "over 2.5"}, "Marcus's_barrier_eV": {"HSE06": 1.48, "DD-r²SCAN": 2.01, "HISS": 2.25, "r²SCAN": 0.86}, "emitted_light_eV": {"HSE06": 2.5, "DD-r²SCAN": 2.95, "HISS": 3.19, "r²SCAN": 1.85}, "its_width_at_0_K_eV": {"HSE06": 0.51, "DD-r²SCAN": 0.51, "HISS": 0.53, "r²SCAN": 0.49}, "absorbed_light_that_frees_the_carrier_eV": {"HSE06": 4.62, "DD-r²SCAN": 5.12, "HISS": 5.45, "r²SCAN": 3.82}, "doubts_on_the_cross_section": "In HSE06 the capture releases over three times its relaxation energy, where one vibration gives far too little, and other routes usually take over. An attractive centre often captures much faster through its hydrogen-like states.", "direct_multiphonon_cross_section_at_300_K_cm²": {"HSE06": "under 1e-24", "DD-r²SCAN": "under 1e-24", "HISS": "under 1e-24", "r²SCAN": 6.7e-23}, "in_HSE06": {"coupling_eV_per_u½Å": 0.005, "coupling_taken_at": "Al_Zr–C_O(-2)", "Sommerfeld_factor_at_300_K": 27.0}}, "agreement_between_methods": {"the_level_lies": {"in the gap's upper half": "HSE06, DD-r²SCAN, HISS and r²SCAN"}, "the_lower_barrier_on_the_curves_is": {"the electron's": "HSE06, DD-r²SCAN, HISS and r²SCAN"}, "the_electron's_capture_is": {"inverted": "HSE06, DD-r²SCAN, HISS and r²SCAN"}, "the_hole's_capture_is": {"inverted": "HSE06, DD-r²SCAN, HISS and r²SCAN"}, "range_of_λ_among_the_hybrids_as_percent_of_its_mean": 7}, "atoms_in_HSE06": {"orbital_that_takes_the_carrier": "By Löwdin's projections at x = 0.5 and one k-point, which can make like atoms differ, it has 54% on C1 (mostly p), 11% on Hf1 (mostly d), 9% on Zr1 (mostly d) and 7% on Hf2 (mostly d), and 2% on the half of the atoms that is furthest from the defect.", "bonds_and_near_distances_that_change_most_Å_from_-2_to_-3": ["O4–Al1 2.359 → 2.227", "Hf2–C1 2.311 → 2.180", "Zr1–O8 2.104 → 2.227", "Zr1–C1 2.249 → 2.128", "Hf1–C1 2.254 → 2.138", "O3–Al1 1.909 → 1.981"], "columns": "atom | place at x = 0, in Å from the defect's middle | move to x = 1, in Å | moments at x = 0 and 1, in μB | Bader charges likewise", "nearest_atoms": ["Al1 | -0.70 -0.58 -0.40 | 0.03 0.08 0.06 | 0.03 0.00 | 2.52 2.52", "C1 | 0.70 0.58 0.40 | 0.04 0.05 0.07 | 0.55 0.00 | -1.74 -2.10", "O1 | -1.21 -1.32 1.21 | -0.02 -0.03 -0.01 | 0.01 0.00 | -1.49 -1.50", "O2 | 0.23 -1.89 -1.32 | 0.00 0.04 0.01 | 0.00 0.00 | -1.49 -1.49", "O3 | -2.28 -1.18 -1.30 | 0.01 0.01 -0.01 | 0.00 0.00 | -1.48 -1.47", "Zr1 | 2.01 2.11 -0.61 | -0.06 -0.09 0.00 | 0.09 0.00 | 2.63 2.56", "Hf1 | -0.29 2.08 1.77 | 0.06 -0.06 0.01 | 0.09 0.00 | 2.66 2.59", "Hf2 | 2.37 -0.21 1.79 | -0.08 0.05 -0.01 | 0.05 0.00 | 2.67 2.61", "O4 | -1.96 1.11 0.65 | 0.01 -0.06 -0.04 | 0.00 0.00 | -1.40 -1.42", "O5 | 1.15 0.96 -2.08 | 0.01 0.01 -0.10 | 0.05 0.00 | -1.33 -1.35", "O6 | -1.71 1.25 -1.98 | 0.00 0.02 -0.02 | 0.00 0.00 | -1.40 -1.40", "O7 | 0.97 0.76 3.07 | 0.02 0.02 0.10 | 0.04 0.00 | -1.39 -1.39", "O8 | 2.92 3.83 -1.40 | 0.02 0.02 0.00 | 0.02 0.00 | -1.38 -1.39"]}, "curves_in_HSE06": {"columns": "x | Q in u½Å | the cell's energy in eV above its own minimum, of Al_Zr–C_O(-2) | of Al_Zr–C_O(-3). Brackets mark a point that the curve leaves out, as one charge's electrons are changing their state there or before it, and a dash one that wasn't obtained.", "points": ["-1.84 | -4.93 | 2.599 | (5.321)", "-1.35 | -3.62 | 1.401 | 3.910", "-0.89 | -2.37 | 0.600 | 2.611", "-0.43 | -1.14 | 0.139 | 1.537", "0.00 | 0.00 | 0.000 | 0.773", "0.25 | 0.67 | 0.048 | 0.440", "0.50 | 1.34 | 0.192 | 0.198", "0.75 | 2.00 | 0.433 | 0.050", "1.00 | 2.67 | 0.771 | 0.000", "1.42 | 3.79 | 1.559 | 0.147", "1.84 | 4.92 | 2.646 | 0.610", "2.26 | 6.04 | 4.015 | 1.412", "2.69 | 7.19 | (5.659) | 2.613"]}, "host_crystal": {"primitive_cell_Å": ["0.0000 5.0511 0.0000", "-0.0077 0.0000 5.0781", "5.2654 0.0000 -0.0080"], "supercell_matrix": [[-2, 1, -1], [1, -2, -1], [-1, -2, 1]], "nearest_image_Å": 12.5, "means_over_directions_in_r²SCAN": {"optical_permittivity": 4.88, "static_permittivity": 23.6, "mean_longitudinal_optical_phonon_meV": 83}, "masses_of_one_band_and_valley_in_HSE06": {"electron": {"density_of_states": 1.8, "harmonic_mean": 1.8}, "hole": {"density_of_states": 2.5, "harmonic_mean": 1.7}}}, "notes_on_the_results": {"notes_with_values_in_HSE06_unless_they_name_another_method": ["Al_Zr–C_O(-2) is never the lowest charge (a negative U), by at least 0.06 eV: 0 and -3 are equal at 3.64 eV from the valence band's edge, though their lowest states and its own aren't all on one kind of site.", "In the search for starts this pair at -3 lay above its separated parts at every Fermi level, so there it isn't bound, and would last only while they can't move."]}, "run_times": ["HSE06 relaxation and search for lower electronic states in our DFT code, 3 runs (144 atoms): 32 to 41 s each on one H100.", "HSE06 in our DFT code: both charges' relaxations, the points of both curves, and the searches for lower electronic states (144 atoms): 290 s on one H100.", "HSE06 relaxation of the perfect supercell, and band edges in the primitive cell, in our DFT code (144 atoms): 24 s on one H200.", "HSE06 electron–phonon couplings with the band edges in our DFT code (144 atoms): 144 s on one H100.", "DD-r²SCAN in our DFT code: both charges' relaxations, the points of both curves, and the searches for lower electronic states (144 atoms): 294 s on one H100.", "DD-r²SCAN relaxation of the perfect supercell, and band edges in the primitive cell, in our DFT code (144 atoms): 24 s on one H200.", "HISS in our DFT code: both charges' relaxations, the points of both curves, and the searches for lower electronic states (144 atoms): 329 s on one H100.", "HISS relaxation of the perfect supercell, and band edges in the primitive cell, in our DFT code (144 atoms): 34 s on one H200.", "r²SCAN in our DFT code: both charges' relaxations, the points of both curves, and the searches for lower electronic states (144 atoms): 1,325 s on 32 vCPUs (Intel Xeon Platinum 8488C).", "r²SCAN relaxation of the perfect supercell, and band edges in the primitive cell, in our DFT code (144 atoms): 17 s on 32 vCPUs (AMD EPYC)."]}